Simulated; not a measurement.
{"formula": "CoGa3", "space_group": "P4_2/mnm", "property": "dilute substitutional solute", "of": {"solute": "Mn"}, "method": {"name": "r²SCAN supercell, relaxed in a fixed cell and corrected for its strain", "program": "dft", "known_error": "In pure non-magnetic metals, plain r²SCAN missed 22 measured heats of solution by 0.13 eV on average and up to 0.5, 32 changes of volume by 0.6 Å³ and up to 3.8, with transition metals' the worst, and 18 bindings with a vacancy by 0.07 eV and up to 0.2, and all three heats at saturation were 0.3 to 0.7 eV too high; no compound was checked."}, "notes": ["One atom of Mn took the place of one of Co or Ga in a supercell of 64 atoms that repeats every 10.8 Å, and the atoms were relaxed in the fixed cell. Each of three unlike sites was calculated.", "An element's sites are numbered in the order in which the structure lists them."], "structure": {"cell": {"a": 6.179, "c": 6.404}, "sites": [["Co", "4f", 0.1561, 0.1561, 0], ["Ga", "4c", 0, 0.5, 0], ["Ga", "8j", 0.3481, 0.3481, 0.2578]], "relaxed_in": "r²SCAN", "starting_structure": "a measured one from the Crystallography Open Database"}, "values": {"replaces": "Co", "heat_of_solution_from_its_element_eV": -0.36, "chemical_potential_of_the_replaced_atom_for_that_heat_from_its_element_eV": -0.75, "heat_of_solution_at_saturation_eV": 0.26, "change_of_volume_Å3_per_solute_atom": 4.5, "solute_moment_μB": 1.3}, "ground_state": {"method": "r²SCAN", "program": "dft", "energy_above_hull_meV_per_atom": 0, "magnetic_order": "none"}, "notes_on_the_results": {"notes": ["Its heat of solution on Co is −0.36 eV, counted from antiferromagnetic δ-Mn (space group Im-3m, lower in r²SCAN than its usual form), so dissolving it gives off heat. That is for the growth of the host that favours the solute most, with a chemical potential, counted from the element at 0 K, of −0.75 eV for Co, in equilibrium with elemental Ga. The heat would be −0.02 eV on Ga1 and 0.04 eV on Ga2, in the growth that favours each. So those differences needn't be site preferences. The Mn prefers the site of Co to that of Ga1 by 0.48 eV where the host is grown poorest in Co, and the site of Ga1 to that of Co by 0.07 eV where it is poorest in Ga. At saturation the heat on Co is 0.26 eV, with chemical potentials, counted from the elements at 0 K, of −0.40 eV for Mn and −0.52 eV for Co, in equilibrium with solid MnGa from the Materials Project and solid MnGa₄ from the Materials Project. The higher the heat at saturation, the less dissolves.", "With the Mn on Co, relaxing moves the nearest atoms: 8 Ga by 0.01 Å outwards on average; 1 Co by 0.03 Å outwards. The Mn stays on the site, and as nearest neighbours has 8 Ga at 2.34 to 2.45 Å and 1 Co at 2.75 Å. By the cell's stress and the host's bulk modulus, each atom of Mn would swell the crystal by 4.5 Å³, or 29% of a mean atom's volume. The Mn has a moment of 1.31 μB. A real solute's may fluctuate or be screened, which this calculation can't show, and its size and heat depend on it. The cell has a net moment of 1.38 μB, along the solute's.", "On Ga1 the Mn would change the volume by +0.3 Å³, has a moment of 3.85 μB, and has 2 Co at 2.47 Å and 8 Ga at 2.75 to 2.82 Å. On Ga2 it would change the volume by +0.9 Å³, has a moment of 3.83 μB, and has 3 Co at 2.44 to 2.56 Å and 5 Ga at 2.60 to 2.78 Å.", "No site between the atoms was calculated. Each cell was relaxed again after the Mn had been pushed 0.3 Å off its place, so that no symmetry could hold it. That gained no more than 0.02 eV. A lower form may still have been missed. Zero-point motion and the entropy of vibrations are left out."]}, "run_times": {"this_property": ["Choice of a supercell: 2 s on 16 vCPUs (AMD EPYC).", "r²SCAN single point, 9 runs: from 13 s (16 atoms, 768 k-points) to 10 min (64 atoms, 192 k-points, spin-polarised) on 16 vCPUs (AMD EPYC), summing to 29 min.", "r²SCAN relaxation in a fixed cell, 12 runs (64 atoms, 3×3×3 k-mesh): from 58 s (5 steps) to 4.9 min (spin-polarised, 5 steps) on 16 vCPUs (AMD EPYC), summing to 31 min.", "Together these used 16 vCPU-hours.", "Its runs, timed or not, include those on the perfect crystal, but not any shared ones behind its elements' energies and its competing phases."]}}